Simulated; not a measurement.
{"formula": "Hf6Ru5Ir", "space_group": "Immm", "property": "relaxed structure and formation energy", "method": {"name": "r²SCAN", "program": "our DFT code", "known_error": "On alloys and other crystals with few anions or none in our tests, it missed measured formation enthalpies by 0.05 eV per atom and volumes by 1.5% on average. Its competing phases and elements may have used any of our builds. Put on one zero, their energies agreed within 0.13 meV per atom in nine of ten, but about one magnetic run in fifty ended in another state."}, "notes": ["A learned potential took the relaxation's first steps, and DFT finished it. No distortion of lower symmetry was looked for, except any that an order of spins or orbitals brings, so the crystal may be unstable against one.", "The values with spin–orbit coupling rest on a further run, with no atom moved. All the others leave it out. In our tests on six compounds, our DFT code and VASP differed by 0.01 eV per atom on average in the coupling's effect on the formation energy.", "The hull is built from a list of measured and predicted phases of these elements, in the same method. Most of those were relaxed by a learned potential and then loosely by DFT, which in a few left the potential's cell as it was.", "In our tests the cohesive energies of 22 transition metals missed by 0.4 eV per atom on average, and a compound carries its elements' errors in proportion.", "The states at the Fermi level are averaged over about 0.1 eV.", "A label such as Hf1 counts that element's sites, in the structure's order.", "The formation energy is relative to hcp Hf, hcp Ru and fcc Ir.", "Our list of phases has no other structure of this formula, so none was compared."], "structure": {"cell": {"a": 4.565, "b": 6.492, "c": 13.695}, "sites": [["Hf", "4g", 0, 0.2475, 0], ["Hf", "8l", 0, 0.2512, 0.3326], ["Ru", "2b", 0, 0.5, 0.5], ["Ru", "4i", 0, 0, 0.1668], ["Ru", "4j", 0.5, 0, 0.3339], ["Ir", "2c", 0.5, 0.5, 0]], "relaxed_in": "r²SCAN", "before_relaxation": {"source": "a calculated one from the Alexandria database", "space_group": "Immm", "cell": {"a": 4.586, "b": 6.511, "c": 13.757}, "sites": [["Hf", "4g", 0, 0.2476, 0], ["Hf", "8l", 0, 0.2512, 0.3328], ["Ru", "2b", 0, 0.5, 0.5], ["Ru", "4i", 0, 0, 0.1667], ["Ru", "4j", 0.5, 0, 0.3338], ["Ir", "2c", 0.5, 0.5, 0]]}}, "values": {"formation_energy_eV_per_atom": -0.879, "energy_above_hull_meV_per_atom": 16, "cohesive_energy_eV_per_atom": 7.28, "band_gap_eV": 0.0, "states_at_fermi_level_per_eV_per_atom": 0.36, "unenhanced_sommerfeld_coefficient_mJ_per_K2_per_mol_of_atoms": 0.85, "density_g_per_cm3": 14.47, "volume_Å3_per_atom": 16.91, "magnetic_order": "none", "formation_energy_with_spin_orbit_eV_per_atom": -0.89, "band_gap_with_spin_orbit_eV": 0.0, "states_at_fermi_level_with_spin_orbit_per_eV_per_atom": 0.36, "dimensions_of_bonding": 3, "is_polar": false, "nearest_neighbours_Å": {"Hf–Ru": 2.79, "Hf–Ir": 2.81}, "neighbours": {"Hf1": "6 Ru (4 at 2.79 and 2 at 2.80 Å), 2 Ir at 2.81 Å and 6 Hf (1 at 3.21, 4 at 3.24 and 1 at 3.28 Å)", "Hf2": "7 Ru (1 at 2.79, 4 at 2.80 and 2 at 2.81 Å), 1 Ir at 2.81 Å and 6 Hf at 3.21 to 3.26 Å", "Ru1": "8 Hf (4 at 2.79 and 4 at 2.80 Å), 4 Ru at 3.23 Å and 2 Ir at 3.25 Å", "Ru2": "8 Hf (2 at 2.79 and 6 at 2.80 Å) and 6 Ru (4 at 3.23 and 2 at 3.25 Å)", "Ru3": "8 Hf (2 at 2.79, 2 at 2.80 and 4 at 2.81 Å), 2 Ir at 3.22 Å and 4 Ru (2 at 3.23 and 2 at 3.25 Å)", "Ir": "8 Hf at 2.81 Å and 6 Ru (4 at 3.22 and 2 at 3.25 Å)"}, "lowest_mixture_of_other_formulas": [{"formula": "HfRu", "space_group": "Pm-3m", "share_of_atoms": 0.833, "formation_energy_eV_per_atom": -0.864, "structure_is_from": "the Materials Project"}, {"formula": "HfIr", "space_group": "Cmcm", "share_of_atoms": 0.167, "formation_energy_eV_per_atom": -1.053, "structure_is_by_analogy": true}], "energy_above_that_mixture_meV_per_atom": 16}, "notes_on_the_results": {"notes": ["The relaxed crystal is itself among the listed phases, one from Alexandria.", "No lower state came from starting with parallel spins. The first, coarse run had moments, which died in the relaxation."]}, "run_times": {"relaxation_and_ground_state": ["The learned potential PET-MAD, first guess at the structure, which DFT may not use (12 atoms): 11 s on 4 vCPUs (Intel Xeon).", "Our DFT code, r²SCAN single point, 4 runs (12 atoms): from 13 s (160 k-points, light settings) to 32 s (160 k-points, spin-polarised, light settings) on 4 vCPUs (AMD EPYC), summing to 96 s.", "Our DFT code, r²SCAN single point (12 atoms, 480 k-points): 13 s on 16 vCPUs (Intel Xeon).", "Our DFT code, r²SCAN relaxation, 3 runs (12 atoms): from 22 s (192 k-points, spin-polarised, 5 steps) to 48 s (480 k-points, 4 steps) on 16 vCPUs, summing to 93 s.", "Our DFT code, r²SCAN single point with band energies (12 atoms, 240 k-points, bands at 194 k-points): 21 s on 16 vCPUs (Intel Xeon).", "Our DFT code, r²SCAN single point with density of states (12 atoms, 135 k-points, 1,080-point k-mesh for the density of states): 15 s on 16 vCPUs (Intel Xeon).", "Our DFT code, r²SCAN+SOC single point with density of states (12 atoms, 135 k-points, 1,080-point k-mesh for the density of states): 48 s on 16 vCPUs (AMD EPYC).", "Together these used 58 vCPU-minutes."]}}